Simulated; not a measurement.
{"film": "amorphous In–Ga–Zn oxide (In:Ga:Zn = 5:1:6)", "defect": "one added H", "series": "Added H atoms in amorphous In–Ga–Zn oxide (In:Ga:Zn = 5:1:6), from site to site", "method": "Plane-wave PAW DFT in our DFT code, at the one k-point (¼, ¼, ¼) and at the film's own fixed lattice. r²SCAN found the structures, with the middle of a smooth cutoff at 330 eV in the searches and then at 540 eV. HSE06, DD-PBE0 and HISS are single points at those structures, at 510 eV. DD-PBE0 has 1/ε∞ = 0.256 of exact exchange, by the film's calculated ε∞, and HISS is a double range-separated hybrid. An even number of electrons was relaxed without spin, and then tested for a lower magnetic state in r²SCAN, but in the hybrids only at saddles with a narrow gap. \"HSE06, relaxed\" is no single point, but has each structure converged again in HSE06. At each charge DFT relaxed starting structures about the site, and for a full shell that stayed there a learned potential proposed more. The lowest form at the site was taken, which needn't be the lowest in the cell. Where hops were searched, it then settled, step by step, into any lower minimum that it reaches with its electrons kept, either over less than 0.2 eV or, if that minimum is no hop away, by a way no higher than its lowest hop. Values are for the settled form unless they say otherwise. H was searched throughout one sphere, of radius 3.5 Å about an O, so its forms lie at different places. At +1 it's a hydroxyl. At −1 it was searched as H⁻ on metal, and separately as a hydroxyl beside two electrons that metals trap within 4.2 Å of the H, and a level takes the lower of those in each method unless it says otherwise. That second search mostly began by drawing two metals together as the O between them made way. It had no learned potential, hops or settling, so how fast its form arises is unknown, and charge 0 wasn't started from it. A formation energy has the Fermi level at the conduction edge, counts O from ½O₂ and H from ½H₂ at rest, and has Kumagai and Oba's correction for a charge's images. A level (q/q′) is the Fermi level at which those charges tie. Levels are counted from the same method's conduction edge in the perfect cell, with its atoms at rest, so a negative one is in the gap and a positive one in the band. That edge is at Γ, from a 2×2×2 mesh. Electrons that spread over more than a quarter of the atoms are the band's, and give no value. Atoms' shares and charges, lengths and harmonic wavenumbers are r²SCAN's. A free energy adds the ideal gas and three modes for each atom that comes or goes, and no other change in the film's vibrations or edges. To see whether the glass itself had relaxed, each full shell's form was undone, with any missing O put back in the best of up to 25 holes. A form one hop away wasn't, and may include such a gain. It's the end of one of the lowest few hops, and others may end lower. In, Ga and Zn count as bonded to O within 2.65, 2.35 and 2.5 Å, and to H within 2.45, 2.2 and 2.25. A bond to O is broken or made if it passes that by 0.15 Å on both sides. Coordinates are in Å from the O, the vacant site, the H or the middle of two H.", "film's_making": "The film is modelled by 7 cubic, periodic and stoichiometric cells of 162 atoms, with no surface and no hydrogen of their own. A learned potential cooled each from a melt, at 10 K/ps from 1,900 to 700 K, at no pressure. 1 more of this film's cells was dropped for beginning to crystallise. r²SCAN relaxed the cells to zero pressure, though a cube keeps a shear stress of about 1 GPa, and aged them: it put a vacancy (neutral, and +2) or a proton at each O, or a hydride beside each metal atom, relaxed, undid that and relaxed again, and kept any form that was over 0.04 eV lower with no O–O or metal–metal bond. A wider search can still find lower ones. A sputtered or ALD film isn't made so, and its structure may differ.", "known_errors": "At 34 sites r²SCAN's search was repeated with twice the effort and another seed. Of their 60 forms, 49 kept their energy within 0.05 eV. Seven came out lower, by up to 0.4 eV (about 30% of r²SCAN's gap), and four higher, by up to 0.75. Forms in five compositions were relaxed again in cells eight times as large, in r²SCAN at the lower cutoff and with no new search. Some bare vacancies then gave their electrons to the band, and fell by 0.4 to 1.5 eV (30% of r²SCAN's gap or more), so the small cell can hold forms that a film wouldn't. They were all three neutral ones whose filled level lay within 0.3 eV of the conduction edge, three of 13 from there to 0.7, and seven of nine at +1 within 0.6, but none of 13 deeper forms. With electrons kept at the defect, 39 levels moved by 0.05 eV (root mean square; 4% of that gap), and 81 formation energies by 0.06, but 20 others, in which more than five atoms move over 0.5 Å, by 0.18 (15%). At the same structures, 16 r²SCAN levels differed in VASP by 0.04 eV, and 40 formation energies by 0.07 (root mean squares; 3 and 5% of the gap). From each method's conduction edge, 29 levels lay on average 0.57 eV higher in r²SCAN than in the RPA with G₀W₀'s edge, and 0.40 higher in HSE06 (19 and 14% of G₀W₀'s gap). DD-PBE0's and HISS's differed from the RPA's by 2 and 5% of it (root mean squares), though their gaps are 17% wider. Those tests were made before the hydroxyl was searched at −1. With about twice the starts its energy stayed within 0.05 eV at 17 of 24 sites, fell at six, by up to 0.3 eV (about 25% of r²SCAN's gap), and rose at one, by 0.4. A site then also starts from the whole cell's other minima, which lowered about one in eight, by a median of 0.3 eV and up to 1.2. Others may be missed by as much. In cells eight times as large, 20 forms with two electrons trapped beside one H were relaxed again too. Five of the nine whose filled level lay over r²SCAN's conduction edge or within 0.3 eV of it gave them to the band, but none of 11 deeper ones. With their electrons kept, their levels moved by 0.05 eV (root mean square; 3% of r²SCAN's gap). With the hydroxyl, 13 r²SCAN levels differed in VASP by 0.02 eV (2% of the gap), and 11 lay on average 0.57 eV over the RPA's, HSE06's 0.36 over, DD-PBE0's 0.04 under and HISS's 0.06 over (19, 12, 1 and 2% of G₀W₀'s gap). The correction for images puts its whole charge at the H, which by a model of two point charges lowers its level by about 0.02 eV.", "lab_check": "We found no measured thermodynamic level or formation energy of this defect in an amorphous film, so those and their trends with composition are unchecked. r²SCAN and HSE06 make H a shallow donor in crystalline ZnO, In₂O₃ and β-Ga₂O₃, as H or muonium is observed to be, while DD-PBE0 and HISS put its (+1/−1) level 0.3 eV under β-Ga₂O₃'s conduction edge. In dense amorphous InGaZnO₄ each method makes the lowest H⁺ stabler than the lowest H⁻ up to the conduction edge, in all eight cells, and in HSE06 no neutral atom was stable at any of 58 sites, as measured carriers and muons imply. A hydroxyl beside two trapped electrons, which was searched after that check, is stabler than the cell's lowest H⁺ at the edge in one of them in DD-PBE0 and HISS, and in none in r²SCAN or HSE06. With no bar set, H⁻'s filled level there (at the 50 or so sites where it stood out from the valence band) was on average 27% shallower in HSE06 than a measured state that grows with H but may be OH's, and 3 to 6% deeper in HISS and DD-PBE0. Five of hydrogen's harmonic wavenumbers in crystalline ZnO and In₂O₃ were 5.3% from measured ones in r²SCAN (root mean square, with the stretches' anharmonicity taken out), which just misses our bar of 5%. HSE06's gap of amorphous InGaZnO₄ is 21% under measured ones, and DD-PBE0's and HISS's are 8 to 9% over.", "cell": {"atoms": "In30 Ga6 Zn36 O90", "side_Å": 12.75, "film's_density_g/cm³": 6.14}, "site": "cell 4, site 151, an O that was chosen at random, apart from its cell's others", "cell's_gap_eV": {"r²SCAN": 1.13, "HSE06": 2.22, "DD-PBE0": 2.97, "HISS": 3.11, "HSE06, relaxed": 2.28}, "calculated_static_permittivity_in_the_correction": 13.6, "charges": [{"charge": "+1", "starting_structures": "53, of which 9 went to another place or bonding", "hydrogen_is": "a hydroxyl", "hydrogen": [{"nearest_O_Å": 0.979, "next_O_Å": 2.02, "between_those_O_Å": 2.98, "nearest_O's_metals": "In at 2.10 Å (4 O), In at 2.26 Å (6 O)", "Bader_charge_e": 0.59}], "from_the_chosen_site_Å": 3.35, "film's_change": {"furthest_move": "O by 0.83 Å", "move_over_0.5_Å": "1 O", "bonds_broken": "1 In–O and 1 Zn–O", "bonds_made": "1 Zn–O"}, "atoms_within_3.5_Å_xyz": "H 0.00 0.00 0.00; O 0.34 0.92 -0.02; O -0.82 -1.78 0.49; Zn 0.75 -2.36 -0.41; Zn 1.85 0.01 1.81; In -0.95 1.82 1.60; In 0.96 1.53 -1.93; O -2.57 0.61 0.52; O 0.64 -1.52 -2.20; O 2.31 -1.43 0.45; In -2.51 -1.22 -0.52; O 0.07 0.47 2.84; O -2.32 -0.39 -2.39; Ga -0.76 -0.93 -3.18", "H's_wavenumbers_cm⁻¹": [3480, 984, 717], "formation_energy_eV": {"r²SCAN": -0.63, "HSE06": -0.39, "DD-PBE0": -0.06, "HISS": 0.04, "HSE06, relaxed": -0.36}, "of_which_the_images'_correction_in_r²SCAN_eV": 0.09, "a_lower_form_one_hop_away": {"hop": "the proton moves to another O", "barrier_in_r²SCAN_eV": 0.37, "formation_energy_eV": {"r²SCAN": -0.91, "HSE06": -0.77, "DD-PBE0": -0.45, "HISS": -0.45, "HSE06, relaxed": -0.74}}, "to_add_for_a_free_energy_eV": {"for its H, against 0.05 bar of H₂": {"100 °C": 0.44, "250 °C": 0.56}}}, {"charge": "0", "searched_without": "any start from the hydroxyl beside trapped electrons, which with one electron may be a form too, and the lowest", "starting_structures": "2, of which 1 gave electrons to the conduction band", "hydrogen_is": "H on metal", "hydrogen": [{"nearest_O_Å": 2.391, "its_metals": "Zn at 1.70 Å (4 O), In at 2.28 Å (4 O)", "Bader_charge_e": -0.22}], "from_the_chosen_site_Å": 2.58, "film's_change": {"furthest_move": "Zn by 0.24 Å"}, "formation_energy_eV": {"r²SCAN": 2.0, "HSE06": 2.38, "DD-PBE0": 2.39, "HISS": 2.52}}, {"charge": "−1", "searched_as": "H⁻ on metal", "starting_structures": "45, of which 5 went to another place or bonding and 3 gave electrons to the conduction band", "hydrogen_is": "H on metal", "hydrogen": [{"nearest_O_Å": 2.442, "its_metals": "Zn at 1.86 Å (4 O), In at 1.98 Å (4 O), In at 2.23 Å (6 O)", "Bader_charge_e": -0.48}], "from_the_chosen_site_Å": 2.59, "film's_change": {"furthest_move": "Zn by 0.29 Å"}, "atoms_within_3.5_Å_xyz": "H 0.00 0.00 0.00; Zn -1.46 0.47 1.05; In 1.96 -0.23 -0.12; In -1.19 -0.46 -1.82; O 1.08 -1.10 -1.89; O -0.11 1.69 1.93; O -2.50 0.57 -0.59; O -1.10 -2.36 -0.78; O -1.28 -1.14 2.20; O 2.07 1.83 -0.50; O 2.04 -0.25 1.98; O -0.57 1.85 -2.49; Zn 1.19 2.73 1.10; Ga 0.49 -2.87 -1.55; In 0.32 0.04 3.29; Zn 0.87 2.85 -1.62; In -1.26 -2.95 1.18", "H's_wavenumbers_cm⁻¹": [1273, 953, 596], "highest_filled_Kohn–Sham_level_with_over_8%_on_H,_where_near_or_over_the_valence_edge_eV": {"r²SCAN": -0.81, "HSE06": -1.76, "DD-PBE0": -2.49, "HISS": -2.54, "HSE06, relaxed": -1.87}, "formation_energy_eV": {"r²SCAN": 1.22, "HSE06": 1.07, "DD-PBE0": 0.73, "HISS": 0.69, "HSE06, relaxed": 1.03}, "of_which_the_images'_correction_in_r²SCAN_eV": 0.11, "to_add_for_a_free_energy_eV": {"for its H, against 0.05 bar of H₂": {"100 °C": 0.29, "250 °C": 0.41}}}, {"charge": "−1", "searched_as": "a hydroxyl beside two trapped electrons", "starting_structures": "99, of which 42 gave electrons to the conduction band, 13 went to another place or bonding and 2 trapped their charge elsewhere in the film, but the structure given came from a search of the whole cell, whose runs are in that one's record", "hydrogen_is": "a hydroxyl", "hydrogen": [{"nearest_O_Å": 0.967, "next_O_Å": 2.63, "between_those_O_Å": 3.29, "nearest_O's_metals": "Zn at 2.04 Å (4 O), Ga at 2.15 Å (5 O), In at 2.31 Å (5 O)", "Bader_charge_e": 0.55}], "trapped_electrons": {"of_the_highest_filled_level": "In with 3 O has 29% (and gains 0.88 e), Zn with 3 O has 7% (and gains 0.12 e)", "closest_of_those_metals": "In–Zn at 2.92 Å, against 3.41 in the perfect film"}, "from_the_chosen_site_Å": 3.17, "film's_change": {"furthest_move": "O by 1.20 Å", "move_over_0.5_Å": "2 O and 1 In", "bonds_broken": "2 In–O and 1 Zn–O", "bonds_made": "3 In–O and 1 Ga–O"}, "atoms_within_3.5_Å_xyz": "H 0.00 0.00 0.00; O -0.61 0.67 -0.34; Zn -1.17 -0.02 -2.17; Zn 1.89 1.03 1.41; O 1.97 -1.09 -1.37; Ga 0.34 2.36 -1.26; O 0.29 1.33 2.37; In -1.26 -2.41 0.28; O 1.89 1.97 -0.35; In -1.27 2.14 1.32; Zn -3.12 -0.17 0.05; O 2.56 -0.90 1.66; O -0.06 1.56 -2.86; O -1.08 3.24 -0.43; In 2.42 -2.45 0.22", "H's_wavenumbers_cm⁻¹": [3691, 799, 609], "trapped_electrons'_Kohn–Sham_level_eV": {"r²SCAN": -0.18, "HSE06": -0.73, "DD-PBE0": -1.42, "HISS": -1.18, "HSE06, relaxed": -0.83}, "formation_energy_eV": {"r²SCAN": 0.89, "HSE06": 0.7, "DD-PBE0": 0.38, "HISS": 0.45, "HSE06, relaxed": 0.66}, "of_which_the_images'_correction_in_r²SCAN_eV": 0.09, "to_add_for_a_free_energy_eV": {"for its H, against 0.05 bar of H₂": {"100 °C": 0.43}}}], "level_(+1/−1)_from_the_conduction_edge_eV": {"r²SCAN": 0.76, "HSE06": 0.54, "DD-PBE0": 0.22, "HISS": 0.2, "HSE06, relaxed": 0.51}, "that_level_with_each_form_at_−1_eV": {"searched as H⁻ on metal": {"r²SCAN": 0.93, "HSE06": 0.73, "DD-PBE0": 0.4, "HISS": 0.32, "HSE06, relaxed": 0.69}, "searched as a hydroxyl beside two trapped electrons": {"r²SCAN": 0.76, "HSE06": 0.54, "DD-PBE0": 0.22, "HISS": 0.2, "HSE06, relaxed": 0.51}}, "that_level_with_the_lower_forms_one_hop_away_eV": {"r²SCAN": 0.9, "HSE06": 0.74, "DD-PBE0": 0.42, "HISS": 0.45, "HSE06, relaxed": 0.7}, "stable_charge_at_the_conduction_edge,_before_any_hop": {"r²SCAN": "+1", "HSE06": "+1", "DD-PBE0": "+1", "HISS": "+1", "HSE06, relaxed": "+1"}, "those_methods_agree_on_it": true, "notes": ["At charge 0, in relaxed HSE06, the electrons lie in the conduction band, so there is no value.", "At charge 0, the program warns of gap_may_close in relaxed HSE06.", "At charge 0, relaxing in HSE06 led to another structure, with a move of 1.8 Å, so that has no value.", "In the second form at −1, in r²SCAN, the highest filled level lies over the conduction edge or within 0.3 eV of it, so in a larger cell the band may take its electrons.", "In the second form at −1, the film doesn't go back once the defect is undone, but in r²SCAN stays 0.24 eV over where it began."], "note_on_the_runs": "A run of rough relaxations has up to four, with the time of all and the steps of the longest.", "run_times": ["rough r²SCAN relaxations of a search, in our DFT code, 30 runs (162 to 163 atoms): 59 to 622 s each on 8 vCPUs (AMD EPYC, Intel Xeon).", "relaxations with a learned potential, and not DFT, 2 runs (163 atoms): 6 s each on one shared H100.", "r²SCAN relaxation and single point, in our DFT code, 4 runs (163 atoms): 156 to 571 s each on 8 vCPUs (AMD EPYC, Intel Xeon).", "single points in HSE06, DD-PBE0, HISS, with the search for lower states, in our DFT code, 4 runs (162 to 163 atoms): 39 to 75 s each on one H200.", "HSE06 relaxation and single point, in our DFT code, 4 runs (162 to 163 atoms): 19 to 49 s each on one H200.", "r²SCAN force constants by finite differences, in our DFT code, 3 runs (163 atoms): 146 to 286 s each on 8 vCPUs (AMD EPYC).", "the molecule H₂ in each method, in our DFT code (2 atoms): 73 s on one H200.", "rough r²SCAN relaxations of a search, in our DFT code, 27 runs (162 to 163 atoms): 116 to 1,866 s each on 4 vCPUs (AMD EPYC, Intel Xeon).", "single points in HSE06, DD-PBE0, HISS, with the search for lower states, in our DFT code (163 atoms): 983 s on 16 vCPUs (AMD EPYC).", "HSE06 relaxation and single point, in our DFT code (163 atoms): 687 s on 16 vCPUs (AMD EPYC).", "rough r²SCAN relaxations of a search, in our DFT code (162 atoms): 12 s on one H200.", "r²SCAN relaxation and single point, in our DFT code (162 atoms): 12 s on one H200.", "single points in r²SCAN, HSE06, DD-PBE0, HISS, with the search for lower states, in our DFT code (162 atoms): 144 s on one H200.", "single points in HSE06, with the search for lower states, in our DFT code (162 atoms): 42 s on one H200."]}